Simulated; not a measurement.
{"property": "adsorption energy", "adsorbate": "pyridine", "adsorbate_name": "pyridine", "adsorbate_formula": "C5H5N", "surface": "bare cubic TaN(100), distorted", "series": ["Adsorption of aromatic rings on bare cubic TaN(100), distorted, changing the ring", "Adsorption of pyridine on the bare (100) faces of cubic nitrides and carbides, changing the compound"], "definition": "The energy of the slab with one adsorbate, less those of the relaxed clean slab and the free adsorbate, so that a negative one means binding. It has no zero-point, thermal or spin–orbit term.", "method": "Plane-wave PAW DFT in our DFT code, with a dipole correction and Gaussian smearing of 0.2 eV, extrapolated to none. r²SCAN+rVV10 relaxed the slabs at a cutoff of 570 eV with a Γ-centred 3×3 mesh. rev-vdW-DF2 and vdW-DF2 each relaxed the lowest structure and its references again, with no search of its own (so a looser form may be lower in it) and with the slab scaled to its own lattice, at 510 eV (570 for vdW-DF2). VASP 6.6.1 repeated the main single points at 600 eV, from two starts of the spins and with a free moment. In at least one of VASP's single points the second start didn't finish, so the first was taken. The free adsorbate is in a box, at Γ with 0.01 eV of smearing, relaxed from a conformer that the learned potential OrbMol chose. Our DFT code's cutoffs are the middle of a smooth edge, and its single points have its search for lower electronic states. The slab's runs have no spin.", "slab": "The slab was cut from the bulk crystal, with 3 atomic layers. The lowest is held at the bulk's places. The best arrangements from annealing with the learned potential PET-MAD-S were at most 0.01 eV lower in DFT. Its cell has 48 Ta and 48 N, and one adsorbate on one side, which is 0.65 per nm².", "search": "The learned potential PET-MAD with D3 and another learned potential proposed poses from 240 starts and 64 further moves. DFT took a few steps in 10 trials, and went on to relax 2. The search was for the whole molecule, and didn't look for its reactions, whose products may lie much lower. Starts were put in contact, so a barrier may lie between the gas and a structure here.", "known_errors": "Against 5 measured energies of small molecules on RuO₂, IrO₂ and TiN, r²SCAN+rVV10 failed our check. It missed them by 0.47 eV on average (41% of their mean), mostly binding too strongly. The other methods' errors in the energies were 31% in rev-vdW-DF2, 17% in vdW-DF2 and 36% in RPBE. Against the RPA on its own structures, on Cu, Ru, Mo and TiN, r²SCAN+rVV10 bound molecules more strongly by 0.42 eV on average (44%, in 38 cases), and atoms and radicals by 0.45 eV (12%, in 17). rev-vdW-DF2 did so by 21% and 13%. In 70 random cases, two searches that were at least as thorough as this one differed by over 0.05 eV in five (by up to 1.2 eV, or about 50%), and in a sixth only one of them found a minimum with the molecule whole. So a lower structure is missed in a few per cent or more. In 25 cases, 1.3 to 2 times the area moved the energy by 0.02 eV on average (1%), and 0.19 at most. On ten metallic faces two more held layers moved CO's and O's energies by 0.06 eV on average (2%), and by 0.13 at most. ", "notes": ["Real cubic TaN has vacancies. This perfect, thin slab distorts, which lifts one top N in four and lowers the energy by about 0.17 eV for each top Ta. That pattern is this cell's, not a measured one, and an adsorbate can change it.", "The energies here count from a higher, metastable form."], "adsorption_energy_eV": {"r²SCAN+rVV10": -2.51, "rev-vdW-DF2": -2.25, "vdW-DF2": -1.35, "r²SCAN+rVV10 in VASP": -2.53}, "agreement": "The 3 functionals agree on the sign. They span 1.16 eV, or 46% of r²SCAN+rVV10's value.", "log10_of_the_desorption_rate_per_s": {"about": "Only an estimate, which takes the binding energy for the barrier. Its prefactor of 1e16 per second is assumed, and could be off by two or three powers of ten. Each 0.1 eV of error in the energy is about another, and r²SCAN+rVV10 mostly binds too strongly, so the true rate is probably higher, and may lie outside the range. A reaction may come first.", "150 °C": {"r²SCAN+rVV10": -14, "range_over_the_functionals": [-14, 0]}, "300 °C": {"r²SCAN+rVV10": -6, "range_over_the_functionals": [-6, 4]}}, "in_r²SCAN+rVV10": {"geometry": {"about": "A bond here is a distance within 0.4 Å of the sum of two covalent radii, or 0.3 Å with H.", "binding": "Its N is bonded to 1 Ta of the surface; 5 of its C are each bonded to 1 Ta of the surface.", "bonds_to_the_surface": {"adsorbate N (which had bonds to 2 C) to surface Ta (which had 5 N among its neighbours)": {"ang": [2.14], "bond_index_ICOBI": [0.62]}, "adsorbate C (which had bonds to 2 C and 1 H) to surface Ta (which had 5 N among its neighbours)": {"ang": [2.32, 2.67, 2.78], "bond_index_ICOBI": [0.57, 0.21, 0.17]}, "adsorbate C (which had bonds to 1 C, 1 H and 1 N) to surface Ta (which had 5 N among its neighbours)": {"ang": [2.63, 2.77], "bond_index_ICOBI": [0.19, 0.16]}}, "height_of_its_lowest_N_over_the_outermost_N_ang": 1.67, "its_most_changed_bonds_free_and_adsorbed_ang": {"C–C": [[1.388, 1.493], [1.388, 1.492], [1.389, 1.368], [1.389, 1.37]], "C–N": [[1.334, 1.41], [1.334, 1.407]], "C–H": [[1.083, 1.094], [1.083, 1.087], [1.083, 1.086], [1.086, 1.086]]}, "largest_move_in_the_slab_but_for_H_ang": {"N": 0.29}, "shortest_distance_to_its_periodic_images_ang": 7.82}, "parts_of_the_energy_eV": {"straining_the_slab": 0.96, "straining_the_adsorbate": 1.84, "joining_the_two_in_those_shapes": -5.31}, "rVV10's_term_within_the_whole_eV": -0.63, "bader_charges_e": {"net_on_the_adsorbate's_atoms": -1.06, "at_its_closest_bonds_before_and_after": {"adsorbate N (which had bonds to 2 C)": [-1.24, -1.23], "adsorbate C (which had bonds to 1 C, 1 H and 1 N)": [0.58, 0.26], "adsorbate C (which had bonds to 2 C and 1 H)": [-0.01, -0.27], "surface Ta (which had 5 N among its neighbours)": [1.81, 2.08]}}, "dipole_of_the_free_adsorbate_debye": 2.27, "work_function_clean_and_covered_eV": [3.35, 3.33], "d_band_centre_of_the_clean_site_from_the_fermi_level_eV": {"Ta": 0.54}, "other_relaxed_structures": [{"binding": "Its N is bonded to 1 Ta of the surface.", "closest_bonds": ["adsorbate N (which had bonds to 2 C) to surface Ta (which had 5 N among its neighbours), 2.23 Å"], "energy_from_the_same_zero_eV": -1.62}], "structure": {"about": "In Å, from the slab's nearest atom, with z along the outward normal.", "cell_ang": [[12.409, 0.0, 0.0], [0.0, 12.409, 0.0], [0.0, 0.0, 26.0]], "adsorbate": ["C -2.66 2.55 2.14", "C -1.20 2.82 2.32", "C -0.26 1.83 2.27", "N -0.56 0.47 2.01", "C -1.90 0.16 2.30", "C -2.90 1.09 2.38", "H -3.26 3.17 2.80", "H -0.89 3.80 2.68", "H 0.77 2.03 2.56", "H -2.09 -0.88 2.55", "H -3.86 0.77 2.77"], "nearest_atoms_of_the_slab": ["Ta 0.00 0.00 0.00", "Ta -3.27 3.02 -0.04", "N 1.61 1.50 0.21", "Ta -0.04 2.97 -0.08", "N -1.66 1.50 -0.22", "N -1.65 -1.65 -0.05", "N -4.76 1.48 0.25", "Ta -3.23 -0.06 -0.13", "N -1.66 4.64 -0.06", "N -4.79 4.61 0.21", "N 1.41 -1.62 0.27", "N 1.39 4.60 0.30", "N -4.78 -1.62 0.23", "Ta 2.93 3.14 -0.16", "Ta -3.31 -3.23 -0.15", "Ta 0.00 6.20 -0.16", "Ta -6.21 0.01 -0.16"]}}, "as_the_other_functionals_relaxed_it": {"rev-vdW-DF2": {"lattice_longer_by_percent": 0.4, "bond_from_its_N_to_Ta_ang": 2.14}, "vdW-DF2": {"lattice_longer_by_percent": 2.9, "binding": "Its N is bonded to 1 Ta of the surface; 2 of its C are each bonded to 1 Ta of the surface.", "bond_from_its_N_to_Ta_ang": 2.21, "note": "Relaxed again without the adsorbate, its slab ended 0.05 eV below its first form in this functional, and its energies count from that lower one."}}, "orbital_levels_from_the_vacuum_eV": {"about": "An empty level within 1.2 eV of the vacuum is left out.", "r²SCAN+rVV10": {"free_adsorbate": {"highest_filled": -6.22, "lowest_empty": -1.66}}}, "runs_below": "They are those on the slab with its adsorbate, and any that ran out of memory. The references' had like inputs, and are left out with their warnings. The first steps were stopped after six on purpose, which our DFT code can call a failure.", "run_times": ["run in our DFT code that needed more memory, 13 runs: 126 to 306 s each on 8 vCPUs (AMD EPYC).", "relaxations with a learned potential, and not DFT (107 atoms): 17 s on one shared H100.", "search for poses with the learned potential PET-MAD-S 1.6.0 and D3 (107 atoms): 1,435 s on 16 vCPUs (AMD EPYC).", "r²SCAN+rVV10 first steps from several poses in our DFT code, 3 runs (107 atoms): 1,265 to 2,551 s each on 16 vCPUs (AMD EPYC).", "r²SCAN+rVV10 relaxation in our DFT code, 2 runs (107 atoms): 623 to 1,637 s each on 16 vCPUs (AMD EPYC).", "r²SCAN+rVV10 single point in our DFT code, 2 runs (107 atoms): 476 to 923 s each on 16 vCPUs (AMD EPYC).", "rev-vdW-DF2 relaxation in our DFT code (107 atoms): 731 s on 16 vCPUs (AMD EPYC).", "rev-vdW-DF2 single point in our DFT code (107 atoms): 132 s on 16 vCPUs (AMD EPYC).", "vdW-DF2 relaxation in our DFT code (107 atoms): 863 s on 16 vCPUs (AMD EPYC).", "vdW-DF2 single point in our DFT code (107 atoms): 201 s on 16 vCPUs (AMD EPYC)."]}